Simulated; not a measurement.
{"step": "SiH(CH3)3* → SiH(CH3)2* + CH3*", "covered_by": "CH3*, 6 in the cell, or 5.9 a nm²", "face": "Ru(0001)", "about": "Part of a network of reactions for the thermal atomic layer deposition of Ru on itself. The slab was cut from the crystal at rev-vdW-DF2's lattice (a = 2.711, c = 4.276 Å), and is 6.4 Å thick, with its lowest 50% of atoms held. In rev-vdW-DF2's tests of this slab with Cl, CO and an adatom, a finer k-mesh than the energies' moved an energy of adsorption by up to 0.01 eV (0.5%), a wider cell (where the site was the same) by 0.01 eV (0.6%), and more held layers by 0.07 eV (3.3%), where the percentages are of those energies' mean size.", "method": "Plane-wave PAW DFT in our DFT code. rev-vdW-DF2 made the structures and vibrations, from starts that learned potentials proposed, and r²SCAN+rVV10, optB88-vdW and RPBE are single points on those structures. optB88-vdW is close kin to rev-vdW-DF2, so their agreement shows little. RPBE has no dispersion, so it binds large fragments too weakly, to the slab and to each other. A star marks what is adsorbed. Energies are electronic, with no zero-point energy unless they say so. PET-MAD ran with D3 dispersion. The slab is Ru64, with its lowest 32 atoms held, in a cell of 1.02 nm² by 25 Å, with a dipole correction. Its k-mesh is 2×2 shifted for structures and 3×3 shifted for energies, which are extrapolated from a Gaussian smearing of 0.2 eV. Each energy had a search for lower electronic states. rev-vdW-DF2's also tested for a magnet, and the other methods have spin only where it found one. In a bond or a structure the slab's atoms are marked (s) and the layer's (l), and z is from the slab's highest atom under the layer alone. Atoms count as bonded within 1.22 times the sum of their covalent radii plus 0.1 Å, and hollows of different stacking aren't told apart. Wavenumbers are with the slab held still, so by the reduced mass the stretch of a bond to one of its atoms is too low, by up to about half where that atom is much the lighter. The layer is held still too, so the stretch of a heavy atom's bond to one of its light atoms can be several times too low. The layer's copies are spectators, and whatever the equation names is added to them. Every structure has that same count, which stay whole on the slab but are arranged anew, and its energy is taken against the layer alone, as its own search arranged it, which needn't be the lowest way. What is added can squeeze the spectators into the rest of a small cell, which can cost more than on a wide face at this coverage. Only a metal atom that is added, bare or in a complex, may bond to spectators, and not if one of its ligands is their like. Any other bond to one counts as another species, and so as another step. Whether such a layer would form, or last at a process's temperature, isn't tested here. Each reactant and product is at its lowest found, in a cell of its own with the whole layer. But SiH(CH3)3* was sought by landing the free molecule, so a lower form may lie behind a barrier. A path may pass through such a form, and the values still count from the given one.", "the_layer_alone_in_rev-vdW-DF2": {"copies_by_their_bonds": {"C to 3 Ru": 4, "C to 2 Ru": 2}}, "search": "The learned potential PET-MAD began 36 scans and 80 guesses with the bonds half made, tried tops in 64 further arrangements of the spectators, and refined the lowest. DFT tried 2 of its lowest paths, and a lower one may exist. Moves between sites, of the spectators too, are taken to be faster than the step.", "known_errors": ["Against 15 barriers of small molecules on Ru, Rh, Ir and NiAl, derived from measurements (three are those of functionals that match molecular beams, one of them RPBE), the mean absolute error was 0.41 eV (46% of the mean size) in rev-vdW-DF2, 0.50 (55%) in r²SCAN+rVV10, 0.35 (39%) in optB88-vdW and 0.16 (18%) in RPBE. On average rev-vdW-DF2 put the 7 from the gas 0.56 eV (77%) too low, the 5 splittings on the surface 0.29 eV (31%) too low and the 3 recombinations 0.28 eV (22%) too high. In rev-vdW-DF2, 29 differences between them of over 0.2 eV (0.87 on average) were 58% off, and 86% had the right sign. So rev-vdW-DF2 missed our pass mark (0.2 eV and 25%, with differences under 50% off and 85% right in sign). RPBE met it. Trends between faces are barely tested. No measured case had a halogen, a precursor or a large ligand, or was on Mo or a silicide.", "That check is of clean faces. Among spectators only two values were checked, water's binding among O on Ru and CO's barrier to burning among O on Rh (with 0.44 of a layer, against the measured 0.5), and the mean absolute error was 0.18 eV (20% of the mean size) in rev-vdW-DF2, 0.33 (37%) in r²SCAN+rVV10, 0.18 (21%) in optB88-vdW and 0.27 (30%) in RPBE. These are too few for a pass.", "A lower arrangement may exist. A fragment that is no step's reactant has seldom had such a start.", "Of 161 random states and tops on covered faces, a search twice as long from another seed found one lower by over 0.1 eV for 29 (18%), by 1.12 eV at most, and only a higher one for 25. It found one for 1 of the 2 that had none.", "In 14 random cases with no spin in the narrower cells, VASP's r²SCAN+rVV10 gave the saddles' heights over their two ends within 0.008 eV of this program's on average (1.0% of their mean size), and 0.04 eV at worst."], "outcome": "On the lowest proposed path DFT couldn't converge this step's saddle, so the barrier is only an estimate, which may be too high or too low. The top is no stationary point: DFT relaxed it with its reacting coordinates held where PET-MAD's path was highest, and with springs on any other bond within the adsorbate that was about to part. ", "top_above_the_free_molecule_eV": {"clean": {"r²SCAN+rVV10": -0.03, "optB88-vdW": 0.51, "RPBE": 1.89}}, "in_rev-vdW-DF2": {"apart": {"SiH(CH3)3*": "no bond to the slab", "CH3*": "C to 1 Ru"}, "at_the_top": {"bonds_to_the_slab_Å": {"Si5–Ru(s)": [2.37, 2.54], "H6–Ru(s)": [1.67], "C11–Ru(s)": [2.26]}, "own_bonds_Å": {"C1–Si5": 1.92, "Si5–H6": 1.77, "Si5–C7": 1.89, "Si5–C11": 2.42}, "bader_charge_e": -0.04, "bader_charges_e": {"C1": -0.67, "Si5": 1.97, "C7": -0.69, "C11": -0.31}, "work_function_eV": {"the_layer_alone": 3.84, "with_it": 4.12}, "wavenumbers_cm-1": "76 99 128 137 165 170 193 203 220 274 303 331 365 397 607 618 656 680 722 737 771 820 887 1180 1225 1236 1371 1388 1393 1401 1414 1430 1792 2909 2917 2937 2983 2986 3007 3026 3036 3097", "to_the_nearest_spectators_Å": ["H3–H(l) 1.89", "H9–H(l) 1.93", "H3–H(l) 2.17"]}}, "notes": ["In RPBE the reactant lies above the free molecule at this structure, so barriers and rates from that state mean little there."], "doubts": ["The barrier to getting through the layer from the gas has no estimate here, and may be what limits this step.", "Some of these results are doubtful; see the notes after them."], "notes_on_the_results": {"doubts": ["In rev-vdW-DF2 1 of 6 starts of SiH(CH3)3* didn't stay as they were. The lowest of those became Si(CH3)3* + H*, 0.35 eV below the given state, which may be short-lived."]}, "run_times": ["a search for a fragment's layers with the learned potential PET-MAD (120 atoms): 2,572 s on 16 vCPUs (AMD EPYC).", "anneals by molecular dynamics, and relaxations with a learned potential, and not DFT (88 atoms): 100 s on one shared H100.", "relaxations with a learned potential, and not DFT (88 atoms): 2 s on one shared H100.", "rev-vdW-DF2 relaxation of a slab in our DFT code, 5 runs (88 atoms): 51 to 142 s each on 16 vCPUs (AMD EPYC).", "rev-vdW-DF2 single point on a slab in our DFT code, with a search for lower electronic states, 4 runs (88 to 102 atoms): 25 to 416 s each on 16 vCPUs (AMD EPYC).", "a search for a fragment's poses with the learned potential PET-MAD (78 atoms): 871 s on 16 vCPUs (Intel Xeon).", "a search for a step's saddles with the learned potential PET-MAD, 2 runs (78 to 102 atoms): 1,568 to 3,514 s each on 16 vCPUs (Intel Xeon).", "a search for a fragment's poses among spectators with the learned potential PET-MAD (102 atoms): 583 s on 16 vCPUs (Intel Xeon).", "rev-vdW-DF2 search for a saddle and its ends in our DFT code, with the learned potential PET-MAD choosing the steps (102 atoms): 6,547 s on 16 vCPUs (AMD EPYC).", "r²SCAN+rVV10 single point on a slab in our DFT code, with a search for lower electronic states, 2 runs (88 to 102 atoms): 154 to 204 s each on 16 vCPUs (AMD EPYC).", "optB88-vdW single point on a slab in our DFT code, with a search for lower electronic states, 2 runs (88 to 102 atoms): 56 to 70 s each on 16 vCPUs (AMD EPYC).", "RPBE single point on a slab in our DFT code, with a search for lower electronic states, 2 runs (88 to 102 atoms): 46 to 59 s each on 16 vCPUs (AMD EPYC).", "rev-vdW-DF2 force constants of an adsorbate by finite differences in our DFT code, 3 runs (102 atoms): 479 to 732 s each on 16 vCPUs (AMD EPYC, Intel Xeon)."]}